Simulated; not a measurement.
{"formula": "La2CuSi", "space_group": "Amm2", "property": "magnetic moments under pressure", "method": {"name": "r²SCAN, from cells of slightly less and more volume with the shape and atoms relaxed, at 0 K", "program": "dft", "known_error": "In our tests of r²SCAN on three strongly magnetic metals, the net moment's fall with pressure was within 12% of the measured one in two of them, but three times too small in YFe₂, and in 29 crystals whose d ln m/d ln V was 1 or more, another meta-GGA found no magnetic order in half, and typically differed by a factor of two in the rest."}, "caution": "The crystal's structure or ground state is in some doubt; see the notes after the results.", "values": {"log_moment_slope_with_log_volume": 1.36, "hydrostatic_bulk_modulus_GPa": 51.3}, "structure": {"cell": {"a": 4.224, "b": 4.313, "c": 11.311}, "sites": [["La", "2a", 0, 0, 0], ["La", "2b", 0.5, 0, 0.2852], ["Cu", "2a", 0, 0, 0.6959], ["Si", "2b", 0.5, 0, 0.58]], "relaxed_in": "r²SCAN", "starting_structure": "a calculated one from the Alexandria database"}, "ground_state": {"method": "r²SCAN", "program": "dft", "energy_above_hull_meV_per_atom": 38, "magnetic_order": "ferromagnetic"}, "notes_on_the_results": {"notes": ["With 2% less and more volume (steps of 0.02 in ln V), and the shape and atoms relaxed, in the same magnetic order, the pressure changes by +1.06 and −1.00 GPa, which is a bulk modulus of 51.3 GPa. Each 1% of volume changes a by 0.30%, b by 0.24% and c by 0.46%.", "The integral of the spin density's size, which is 0.23 μB per atom, changes by −3.13% when squeezed and by +2.29% when stretched, so d ln m/d ln V is 1.36. The net moment changes by −0.023 and +0.014 μB per formula unit.", "The remaining notes are on the crystal's structure and ground state.", "DFT often gives a metal weak moments that the real one lacks, so this one's may not be real."]}, "run_times": {"this_property": ["r²SCAN relaxation in a fixed cell, 6 runs (4 atoms, 2,112 k-points, spin-polarised): from 33 s (1 step) to 86 s (4 steps) on 16 vCPUs (AMD EPYC), summing to 6.1 min."]}}